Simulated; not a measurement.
{"formula": "Ir3AuBi8", "space_group": "R-3", "property": "Bader charges", "method": {"name": "r²SCAN+rVV10, with Bader's analysis of the density", "program": "our DFT code", "known_error": "In our tests on over 100 crystals, our DFT code's and VASP's mean charges of an element differed by 0.01 e in the median, and by about 0.3 e at most, in perchlorates, where our DFT code's match a calculation with all the electrons."}, "notes": ["A Bader charge is not an oxidation state: in a salt it's usually smaller, and in an alloy it also counts how the atoms share the space.", "Our own script averages the atoms' charges, and gives any maximum of the density on a bond between two like atoms of a non-metal or metalloid to those atoms.", "Electrons between the atoms, as in an electride, count as an atom's unless the density has a maximum there.", "The values leave out spin–orbit coupling."], "structure": {"cell": {"a": 9.615, "c": 11.393}, "sites": [["Ir", "9d", 0.5, 0, 0.5], ["Au", "3b", 0, 0, 0.5], ["Bi", "6c", 0, 0, 0.1318], ["Bi", "18f", 0.005, 0.2665, 0.6266]], "relaxed_in": "r²SCAN+rVV10", "starting_structure": "a calculated one, made by putting other elements into a structure from the Materials Project or the Crystallography Open Database and relaxing it with the learned potential PET-OMat"}, "values": {"mean_charges_e": {"Ir": -0.83, "Au": -0.65, "Bi": 0.39}, "mean_basin_volumes_Å3": {"Ir": 23.4, "Au": 25.7, "Bi": 26.0}}, "ground_state": {"method": "r²SCAN+rVV10", "program": "our DFT code", "energy_above_hull_meV_per_atom": 58, "magnetic_order": "none"}, "run_times": {"this_property": ["Our DFT code, r²SCAN+rVV10 single point with Bader charges (12 atoms, 275 k-points): 18 s on 16 vCPUs (AMD EPYC)."]}}